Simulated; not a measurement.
{"formula": "La5Ir2Ge", "space_group": "I4/mcm", "property": "Mössbauer parameters", "of": {"nucleus": "193Ir"}, "method": {"name": "r²SCAN", "program": "dft", "known_error": "These runs use's own PAW data, which differ from the ground state's."}, "notes": ["Spin–orbit coupling is left out, which can move the gradients at and beside Ir. In our tests it moved some heavy elements' by next to nothing, and Bi's in Bi₂Se₃ by over half."], "values": {"sites": {"Ir": {"isomer_shift_mm_per_s": 2.58, "quadrupole_splitting_mm_per_s": -1.94, "Vzz_1e21_V_per_m2": -12.3, "asymmetry": 0.34, "Vzz_axis": "at right angles to c (towards a neighbouring Ir)"}}}, "structure": {"cell": {"a": 8.053, "c": 13.623}, "sites": [["La", "4c", 0, 0, 0], ["La", "16l", 0.1634, 0.6634, 0.1382], ["Ir", "8h", 0.3624, 0.8624, 0], ["Ge", "4a", 0, 0, 0.25]], "relaxed_in": "r²SCAN", "starting_structure": "a calculated one from the Alexandria database"}, "ground_state": {"method": "r²SCAN", "program": "dft", "energy_above_hull_meV_per_atom": 27, "magnetic_order": "none"}, "notes_on_the_results": {"notes": ["The parameters are for atoms at rest. Velocities are for the γ ray of 73 keV. The splitting has the sign of eQVzz, for the ground level's tabulated quadrupole moment Q of +751 mb (Stone, IAEA, INDC(NDS)-0833, 2021).", "By Löwdin's projections in the DFT code, Ir's d orbitals hold 8.05 electrons, and dxy + dx²−y² − (dxz + dyz)/2 − dz² is +0.06, with z along the axis of Vzz. These counts move charge from anions to cations, so they compare only between sites with like neighbours, and to about 0.03 electron. A positive imbalance makes Vzz more positive, but uneven p orbitals, which aren't counted, often outweigh it.", "The isomer shift is against Ir metal, from the density at the nucleus by a straight line that is fitted to the measured shifts of 7 sites. So few sites make the known error itself unsure, and five of them are complex ions, which we calculated in salts of our own choice."]}, "run_times": {"this_property": ["r²SCAN single point with electric field gradients (16 atoms, 432 k-points): 4.1 min on 4 vCPUs (Intel Xeon).", "r²SCAN single point with electric field gradients on a coarser k-mesh as a check (16 atoms, 200 k-points): 51 s on 4 vCPUs (Intel Xeon).", "r²SCAN single point (16 atoms, 200 k-points): 37 s on 4 vCPUs (AMD EPYC).", "Together these used 22 vCPU-minutes."]}}